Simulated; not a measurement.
{"formula": "Ag", "space_group": "Fm-3m", "property": "dilute substitutional solute", "of": {"solute": "Ba"}, "method": {"name": "r²SCAN supercell, relaxed in a fixed cell and corrected for its strain", "program": "dft", "known_error": "In pure non-magnetic metals, plain r²SCAN missed 22 measured heats of solution by 0.13 eV on average and up to 0.5, 32 changes of volume by 0.6 Å³ and up to 3.8, with transition metals' the worst, and 18 bindings with a vacancy by 0.07 eV and up to 0.2, and all three heats at saturation were 0.3 to 0.7 eV too high."}, "notes": ["One atom of Ba took the place of one of Ag in a supercell of 48 atoms that repeats every 10.1 Å, and the atoms were relaxed in the fixed cell.", "No site between the atoms was calculated. Each relaxation kept its starting symmetry, so a lower form with less would have been missed. Zero-point motion and the entropy of vibrations are left out."], "caution": "Some of these results are doubtful; see the notes after them.", "structure": {"cell": {"a": 4.105}, "sites": [["Ag", "4a", 0, 0, 0]], "relaxed_in": "r²SCAN", "starting_structure": "a measured one from the Crystallography Open Database"}, "values": {"replaces": "Ag", "heat_of_solution_from_its_element_eV": 1.02, "heat_of_solution_at_saturation_eV": 2.07, "change_of_volume_Å3_per_solute_atom": 25.9, "strongest_binding_with_a_neighbouring_vacancy_eV": 0.81}, "ground_state": {"method": "r²SCAN", "program": "dft", "energy_above_hull_meV_per_atom": 0, "magnetic_order": "none"}, "notes_on_the_results": {"notes": ["Its heat of solution is 1.02 eV, counted from bcc Ba (space group Im-3m). At saturation the heat is 2.07 eV, with a chemical potential, counted from the element at 0 K, of −1.05 eV for Ba, in equilibrium with solid BaAg₁₃ (structure by analogy). That heat depends on how stable solid BaAg₁₃ really is, for which only a predicted structure was used. The higher that is, the less dissolves.", "Relaxing moves the nearest atoms: 12 Ag by 0.17 Å outwards on average. By the cell's stress and the host's bulk modulus, each atom of Ba would swell the crystal by 25.9 Å³, or 150% of a mean atom's volume. For the fixed cell's strain, 0.17 eV has been taken off its energy there. For so large a misfit, larger cells changed the heats by up to 0.2 eV in our tests. No moment was put on the solute.", "Its binding energy with a vacancy of Ag at 2.90 Å is 0.81 eV, so they attract. There the Ba moves 1.43 Å towards the empty site, which is 49% of the way. That is counted from the solute and the vacancy in cells of their own, with every cell corrected for its strain."]}, "run_times": {"this_property": ["Choice of a supercell: 3 s on 16 vCPUs (AMD EPYC).", "r²SCAN single point, 3 runs (1 atom, 8,640 k-points): 38 to 40 s each on 4 vCPUs (AMD EPYC), summing to 2.0 min.", "r²SCAN single point, 6 runs: from 60 s (48 atoms, 3×3×3 k-mesh, spin-polarised) to 6.4 min (47 atoms, 180 k-points) on 16 vCPUs (AMD EPYC), summing to 16 min.", "r²SCAN relaxation in a fixed cell, 6 runs (3×3×3 k-mesh): from 33 s (48 atoms, 3 steps) to 2.4 min (47 atoms, 9 steps) on 16 vCPUs (AMD EPYC), summing to 7.3 min.", "Together these used 6.4 vCPU-hours.", "Its runs, timed or not, include those on the perfect crystal, but not any shared ones behind its elements' energies and its competing phases."]}}